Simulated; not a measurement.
{"formula": "Ti4Mn3Ru", "space_group": "Pmmm", "property": "magnetocrystalline anisotropy and orbital moments", "method": {"name": "r²SCAN with spin–orbit coupling, in the projected form, by second variation, summed by tetrahedra", "program": "dft", "known_error": "On 20 ferromagnetic metals in our tests, given their measured structures and orders, it had the measured easy direction for 16 and the anisotropy constant within a factor of two for 10, but another order can reverse its sign. r²SCAN has no unique form for spins that can tilt. On 60 random magnets with small cells, in the DFT code but with smearing, older PAW data and coarser k-meshes, the spin–orbit part in its multicollinear form, which we trust less, differed from the projected form's by a median of 21%, and had the other sign for 6. In the projected form, second variation came within 10% of self-consistent runs for 56 of the 58 of those that had both."}, "notes": ["The anisotropy is for 0 K, and includes the dipolar energy. We haven't tested the orbital moments against measurements.", "An element's sites are numbered as they come in the structure.", "The remaining notes are on the crystal's structure and ground state.", "r²SCAN can give a metal moments that are too large, or that the real one lacks, and can choose the wrong order."], "caution": "Some of these results are doubtful; see the notes after them.", "values": {"anisotropy_constant_MJ_per_m3": 0.0074, "anisotropy_energy_meV_per_magnetic_atom": 0.0017, "easy_axis": "a", "hard_axis": "c", "direction_is_clear_of_the_k_point_error": false, "spin_magnetisation_T": 0.28, "orbital_moments_μB": {"spins along a": {"Ti1": -0.012, "Ti2": -0.011, "Ti3": -0.012, "Mn1": 0.011, "Mn2": 0.012, "Ru": 0.01}, "spins along b": {"Ti1": -0.013, "Ti2": -0.007, "Ti3": -0.01, "Mn1": 0.01, "Mn2": 0.012, "Ru": 0.011}}}, "structure": {"cell": {"a": 3.04, "b": 4.278, "c": 8.601}, "sites": [["Ti", "1a", 0, 0, 0], ["Ti", "1c", 0, 0, 0.5], ["Ti", "2r", 0, 0.5, 0.2498], ["Mn", "1f", 0.5, 0.5, 0], ["Mn", "2s", 0.5, 0, 0.2437], ["Ru", "1h", 0.5, 0.5, 0.5]], "relaxed_in": "r²SCAN", "starting_structure": "a calculated one from the Alexandria database"}, "ground_state": {"method": "r²SCAN", "program": "dft", "energy_above_hull_meV_per_atom": 1, "magnetic_order": "ferrimagnetic"}, "notes_on_the_results": {"notes": ["Spin–orbit coupling is added to the collinear state by second variation. In r²SCAN the spin moments within atomic spheres are Ti1 −0.85, Ti2 −0.50, Ti3 −0.70, Mn1 2.41, Mn2 1.93, Ru 0.20 μB. The magnetic atoms are taken to be those of Mn1 and Mn2.", "The easiest direction comes out as a. Spins along b cost 0.0017 meV per magnetic atom more, and along c, the hardest, 0.0083. The barrier between the first two is K = 0.0074 MJ/m³, to within about 0.0142 from the k-points and how they are summed. K is too near its error, so which direction is easier isn't settled.", "In meV per magnetic atom, the energy along b less that along a is made of −0.0016 from spin–orbit coupling in second variation with smearing, −0.0003 from removing the smearing and +0.0036 from the dipolar fields between the atoms (without a sample's shape). Half the change in each element's spin–orbit energy is Ti +0.0030, Mn −0.0047, Ru −0.0002. That splits what two elements cause together equally between them, and would add up to the first part if second order were exact.", "Orbital moments are means over a site's atoms, projected on orthogonalised (Löwdin) atomic orbitals, in second variation, and positive where parallel to the atom's spin.", "The anisotropy field 2|K|/M would be 0.067 T and the hardness 0.35, but no field, magnetic hardness or energy product is given as a value, since K's sign isn't settled.", "The elements' parts nearly cancel, so second variation may be far off a self-consistent result.", "The dipolar part is summed over the spin density of the run without spin–orbit coupling. It leaves out each atom's field on itself, taking an atom to be all the points that lie nearest to it. With touching spheres as the atoms, it would be +0.0031 meV per magnetic atom, in place of +0.0036.", "In its projected form, r²SCAN sees the spin density only along the direction that is being tested, so a tilt of the spins away from that direction has no exchange field.", "The finest k-mesh has 3,920 points. The directions' energies are summed on it by tetrahedra, which have no smearing but converge more slowly with the k-mesh. The density, the spin and orbital moments and the elements' shares have a Gaussian smearing of 0.1 eV. The PAW data and the cutoff, of 528 eV, are the defaults of the DFT code."]}, "run_times": {"this_property": ["r²SCAN single point (8 atoms, 490 k-points, spin-polarised): 38 s on 4 vCPUs (Intel Xeon).", "NumPy and SciPy, dipolar sum over the spin density: 5 s on 4 vCPUs (Intel Xeon).", "r²SCAN single point with force-theorem magnetic anisotropy, continued from the converged state (8 atoms, 490 k-points, 3,920-point k-mesh for the non-self-consistent bands, spin-polarised): 6.8 min on 4 vCPUs (Intel Xeon).", "Together these used 30 vCPU-minutes."]}}